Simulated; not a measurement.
{"material": "amorphous Y₀.₆Mg₀.₄O₁.₃ on 4H-SiC", "family": "amorphous insulators on GaN and silicon carbide", "design": {"channel": "4H-SiC", "host": "Y", "guest": "Mg", "share": 0.4, "nitrogen": 0}, "what": "one periodic stack of amorphous Y₀.₆Mg₀.₄O₁.₃ and 4H-SiC(0001), with two interfaces", "formula": "Mg17Y26C120H24O68Si120", "method": "Quenched from the melt with the learned potential PET-MAD, and partly relaxed in r²SCAN with the channel's inner planes held. The barriers use this stack's line-up, HSE06 edges for the channel, and dielectric-dependent PBE0 edges for the vibrating glass. The channel is two mirrored halves, whose backs are capped with hydrogen and face each other across a gap.", "check_against_measurements": {"summary": "Barriers for holes were compared with 18 photoemission values from three groups, mostly of simple oxides on GaN. A change of insulator within one group's values was 0.63 eV off, against 1.03 eV for predicting no change, but among the metal oxides alone it was hardly better than predicting no change. Barriers for electrons failed the same check (1.6 eV off, no better than no change), and oxynitrides, the interface's own dipole and the other properties are unchecked.", "properties": {"barrier for holes": {"bar": "missed, with an error in a change of 0.63 eV, where 0.5 was allowed and predicting no change gives 1.03", "least_change_taken_as_resolved": "0.65 eV"}}, "failed": {"barrier for electrons": "an error in a change of 1.63 eV, against a bar of 0.50 and 1.60 for predicting no change"}}, "known_limit": "Against 12 measured cases on GaN and SiC, ten of this method's conduction edges were within about 0.8 eV, as often high as low. MgO's was about 3 eV too low, and that of an oxide of Al and Ti 1.5 eV too high. So a change in the barrier for electrons between insulators was no better than predicting none.", "caveats": ["By our own rule, a cell is partly crystallised if its cations' strongest Bragg peak is over half a perfect crystal's. Glassy ones have 0.15 to 0.4 of it, and some lie between.", "The hybrid's gaps of these glasses can miss those of real films by about 2 eV either way. Silica's is 9.9 eV against a measured 8.9 (Afanas'ev and Stesmans, 2000), and MgO's barriers on GaN are 2.3 eV for holes and 0.1 for electrons, against a measured 1.2 and 2.8 (Supardan and colleagues, 2019)."], "quench_ps": 13.8, "partly_crystallised": false, "strongest_bragg_peak_of_the_cations": 0.312, "barriers_ev": {"electrons": -0.628, "holes": 3.07}, "r2scan_gap_at_one_k_point_ev": 0.892, "largest_force_left_ev_angstrom": 0.127, "structure_from_learned_potential": {"lattice_angstrom": [[9.228, 5.328, 0.0], [-9.228, 5.328, 0.0], [0.0, 0.0, 46.943]], "sites_fractional": [["Si", 0.0005, 0.4983, 0.5846], ["Si", 0.1652, 0.8303, 0.5845], ["Si", 0.0014, 0.0023, 0.5849], ["Si", 0.1736, 0.3353, 0.5852], ["Si", 0.334, 0.668, 0.5851], ["Si", 0.3316, 0.1615, 0.5839], ["Si", 0.5041, 0.508, 0.584], ["Si", 0.6724, 0.8389, 0.5827], ["Si", 0.4979, 0.9969, 0.5848], ["Si", 0.6651, 0.3288, 0.5851], ["Si", 0.8334, 0.6667, 0.5838], ["Si", 0.8359, 0.1661, 0.584], ["C", 0.1664, 0.6653, 0.571], ["C", 0.332, 0.9966, 0.5705], ["C", 0.1685, 0.1669, 0.5709], ["C", 0.3357, 0.5027, 0.5709], ["C", 0.5003, 0.8331, 0.5707], ["C", 0.4998, 0.3341, 0.572], ["C", 0.6695, 0.6692, 0.5699], ["C", 0.8382, 0.0033, 0.5697], ["C", 0.6662, 0.1643, 0.5711], ["C", 0.8322, 0.4971, 0.5712], ["C", 0.0009, 0.8343, 0.5711], ["C", 0.004, 0.3339, 0.5714], ["Si", 0.1666, 0.6664, 0.5306], ["Si", 0.3329, 0.9991, 0.5303], ["Si", 0.1667, 0.1667, 0.5305], ["Si", 0.3335, 0.5005, 0.5305], ["Si", 0.4996, 0.8333, 0.5305], ["Si", 0.5, 0.3336, 0.5308], ["Si", 0.667, 0.6669, 0.53], ["Si", 0.8345, 0.0008, 0.53], ["Si", 0.6665, 0.1661, 0.5306], ["Si", 0.833, 0.4992, 0.5306], ["Si", 0.0002, 0.8338, 0.5306], ["Si", 0.0009, 0.3335, 0.5307], ["C", 0.1667, 0.5, 0.5168], ["C", 0.3333, 0.8333, 0.5168], ["C", 0.1667, 1.0, 0.5168], ["C", 0.3333, 0.3333, 0.5168], ["C", 0.5, 0.6667, 0.5168], ["C", 0.5, 0.1667, 0.5168], ["C", 0.6667, 0.5, 0.5168], ["C", 0.8333, 0.8333, 0.5168], ["C", 0.6667, 1.0, 0.5168], ["C", 0.8333, 0.3333, 0.5168], ["C", 0.0, 0.6667, 0.5168], ["C", 0.0, 0.1667, 0.5168], ["Si", 0.1667, 0.5, 0.4765], ["Si", 0.3333, 0.8333, 0.4765], ["Si", 0.1667, 1.0, 0.4765], ["Si", 0.3333, 0.3333, 0.4765], ["Si", 0.5, 0.6667, 0.4765], ["Si", 0.5, 0.1667, 0.4765], ["Si", 0.6667, 0.5, 0.4765], ["Si", 0.8333, 0.8333, 0.4765], ["Si", 0.6667, 1.0, 0.4765], ["Si", 0.8333, 0.3333, 0.4765], ["Si", 0.0, 0.6667, 0.4765], ["Si", 0.0, 0.1667, 0.4765], ["C", 0.1667, 0.6667, 0.4631], ["C", 0.3333, 0.0, 0.4631], ["C", 0.1667, 0.1667, 0.4631], ["C", 0.3333, 0.5, 0.4631], ["C", 0.5, 0.8333, 0.4631], ["C", 0.5, 0.3333, 0.4631], ["C", 0.6667, 0.6667, 0.4631], ["C", 0.8333, 0.0, 0.4631], ["C", 0.6667, 0.1667, 0.4631], ["C", 0.8333, 0.5, 0.4631], ["C", 0.0, 0.8333, 0.4631], ["C", 0.0, 0.3333, 0.4631], ["Si", 0.1667, 0.6667, 0.4229], ["Si", 0.3333, 0.0, 0.4229], ["Si", 0.1667, 0.1667, 0.4229], ["Si", 0.3333, 0.5, 0.4229], ["Si", 0.5, 0.8333, 0.4229], ["Si", 0.5, 0.3333, 0.4229], ["Si", 0.6667, 0.6667, 0.4229], ["Si", 0.8333, 0.0, 0.4229], ["Si", 0.6667, 0.1667, 0.4229], ["Si", 0.8333, 0.5, 0.4229], ["Si", 0.0, 0.8333, 0.4229], ["Si", 0.0, 0.3333, 0.4229], ["C", 1.0, 0.5, 0.4096], ["C", 0.1667, 0.8333, 0.4096], ["C", 0.0, 0.0, 0.4096], ["C", 0.1667, 0.3333, 0.4096], ["C", 0.3333, 0.6667, 0.4096], ["C", 0.3333, 0.1667, 0.4096], ["C", 0.5, 0.5, 0.4096], ["C", 0.6667, 0.8333, 0.4096], ["C", 0.5, 1.0, 0.4096], ["C", 0.6667, 0.3333, 0.4096], ["C", 0.8333, 0.6667, 0.4096], ["C", 0.8333, 0.1667, 0.4096], ["Si", 1.0, 0.5, 0.3692], ["Si", 0.1667, 0.8333, 0.3692], ["Si", 0.0, 0.0, 0.3692], ["Si", 0.1667, 0.3333, 0.3692], ["Si", 0.3333, 0.6667, 0.3692], ["Si", 0.3333, 0.1667, 0.3692], ["Si", 0.5, 0.5, 0.3692], ["Si", 0.6667, 0.8333, 0.3692], ["Si", 0.5, 1.0, 0.3692], ["Si", 0.6667, 0.3333, 0.3692], ["Si", 0.8333, 0.6667, 0.3692], ["Si", 0.8333, 0.1667, 0.3692], ["C", 0.1667, 0.6667, 0.3558], ["C", 0.3333, 0.0, 0.3558], ["C", 0.1667, 0.1667, 0.3558], ["C", 0.3333, 0.5, 0.3558], ["C", 0.5, 0.8333, 0.3558], ["C", 0.5, 0.3333, 0.3558], ["C", 0.6667, 0.6667, 0.3558], ["C", 0.8333, 0.0, 0.3558], ["C", 0.6667, 0.1667, 0.3558], ["C", 0.8333, 0.5, 0.3558], ["C", 0.0, 0.8333, 0.3558], ["C", 0.0, 0.3333, 0.3558], ["H", 0.1667, 0.6667, 0.333], ["H", 0.3333, 0.0, 0.333], ["H", 0.1667, 0.1667, 0.333], ["H", 0.3333, 0.5, 0.333], ["H", 0.5, 0.8333, 0.333], ["H", 0.5, 0.3333, 0.333], ["H", 0.6667, 0.6667, 0.333], ["H", 0.8333, 0.0, 0.333], ["H", 0.6667, 0.1667, 0.333], ["H", 0.8333, 0.5, 0.333], ["H", 0.0, 0.8333, 0.333], ["H", 0.0, 0.3333, 0.333], ["Si", 0.0014, 0.5022, 0.0007], ["Si", 0.1679, 0.8353, 0.9988], ["Si", 0.9988, 0.004, 1.0], ["Si", 0.1697, 0.334, 0.0002], ["Si", 0.3299, 0.6661, 0.9992], ["Si", 0.3337, 0.1676, 0.9983], ["Si", 0.4969, 0.5013, 0.9983], ["Si", 0.6662, 0.8342, 0.0004], ["Si", 0.502, 0.9988, 0.0006], ["Si", 0.664, 0.3326, 0.001], ["Si", 0.8339, 0.6694, 0.0002], ["Si", 0.8353, 0.1713, 0.0014], ["C", 0.1659, 0.6689, 0.0134], ["C", 0.335, 0.0021, 0.0125], ["C", 0.1684, 0.1669, 0.013], ["C", 0.3334, 0.5007, 0.0134], ["C", 0.4991, 0.8323, 0.0137], ["C", 0.4976, 0.3348, 0.0127], ["C", 0.6654, 0.6662, 0.0126], ["C", 0.8321, 0.0018, 0.0137], ["C", 0.6669, 0.1677, 0.0142], ["C", 0.8325, 0.501, 0.0134], ["C", 0.0002, 0.836, 0.013], ["C", 0.0032, 0.3359, 0.0138], ["Si", 0.1667, 0.6673, 0.0534], ["Si", 0.3334, 0.0005, 0.0531], ["Si", 0.1675, 0.1666, 0.0534], ["Si", 0.3335, 0.5002, 0.0534], ["Si", 0.4996, 0.8329, 0.0536], ["Si", 0.4989, 0.3336, 0.0532], ["Si", 0.666, 0.6662, 0.0533], ["Si", 0.833, 0.0001, 0.0538], ["Si", 0.6665, 0.1667, 0.054], ["Si", 0.8333, 0.5004, 0.0536], ["Si", 0.0001, 0.8338, 0.0533], ["Si", 0.001, 0.3341, 0.0538], ["C", 0.1667, 0.5, 0.0669], ["C", 0.3333, 0.8333, 0.0669], ["C", 0.1667, 1.0, 0.0669], ["C", 0.3333, 0.3333, 0.0669], ["C", 0.5, 0.6667, 0.0669], ["C", 0.5, 0.1667, 0.0669], ["C", 0.6667, 0.5, 0.0669], ["C", 0.8333, 0.8333, 0.0669], ["C", 0.6667, 1.0, 0.0669], ["C", 0.8333, 0.3333, 0.0669], ["C", 0.0, 0.6667, 0.0669], ["C", 0.0, 0.1667, 0.0669], ["Si", 0.1667, 0.5, 0.1073], ["Si", 0.3333, 0.8333, 0.1073], ["Si", 0.1667, 1.0, 0.1073], ["Si", 0.3333, 0.3333, 0.1073], ["Si", 0.5, 0.6667, 0.1073], ["Si", 0.5, 0.1667, 0.1073], ["Si", 0.6667, 0.5, 0.1073], ["Si", 0.8333, 0.8333, 0.1073], ["Si", 0.6667, 1.0, 0.1073], ["Si", 0.8333, 0.3333, 0.1073], ["Si", 0.0, 0.6667, 0.1073], ["Si", 0.0, 0.1667, 0.1073], ["C", 0.1667, 0.6667, 0.1207], ["C", 0.3333, 0.0, 0.1207], ["C", 0.1667, 0.1667, 0.1207], ["C", 0.3333, 0.5, 0.1207], ["C", 0.5, 0.8333, 0.1207], ["C", 0.5, 0.3333, 0.1207], ["C", 0.6667, 0.6667, 0.1207], ["C", 0.8333, 0.0, 0.1207], ["C", 0.6667, 0.1667, 0.1207], ["C", 0.8333, 0.5, 0.1207], ["C", 0.0, 0.8333, 0.1207], ["C", 0.0, 0.3333, 0.1207], ["Si", 0.1667, 0.6667, 0.1609], ["Si", 0.3333, 0.0, 0.1609], ["Si", 0.1667, 0.1667, 0.1609], ["Si", 0.3333, 0.5, 0.1609], ["Si", 0.5, 0.8333, 0.1609], ["Si", 0.5, 0.3333, 0.1609], ["Si", 0.6667, 0.6667, 0.1609], ["Si", 0.8333, 0.0, 0.1609], ["Si", 0.6667, 0.1667, 0.1609], ["Si", 0.8333, 0.5, 0.1609], ["Si", 0.0, 0.8333, 0.1609], ["Si", 0.0, 0.3333, 0.1609], ["C", 1.0, 0.5, 0.1742], ["C", 0.1667, 0.8333, 0.1742], ["C", 0.0, 0.0, 0.1742], ["C", 0.1667, 0.3333, 0.1742], ["C", 0.3333, 0.6667, 0.1742], ["C", 0.3333, 0.1667, 0.1742], ["C", 0.5, 0.5, 0.1742], ["C", 0.6667, 0.8333, 0.1742], ["C", 0.5, 1.0, 0.1742], ["C", 0.6667, 0.3333, 0.1742], ["C", 0.8333, 0.6667, 0.1742], ["C", 0.8333, 0.1667, 0.1742], ["Si", 1.0, 0.5, 0.2145], ["Si", 0.1667, 0.8333, 0.2145], ["Si", 0.0, 0.0, 0.2145], ["Si", 0.1667, 0.3333, 0.2145], ["Si", 0.3333, 0.6667, 0.2145], ["Si", 0.3333, 0.1667, 0.2145], ["Si", 0.5, 0.5, 0.2145], ["Si", 0.6667, 0.8333, 0.2145], ["Si", 0.5, 1.0, 0.2145], ["Si", 0.6667, 0.3333, 0.2145], ["Si", 0.8333, 0.6667, 0.2145], ["Si", 0.8333, 0.1667, 0.2145], ["C", 0.1667, 0.6667, 0.228], ["C", 0.3333, 0.0, 0.228], ["C", 0.1667, 0.1667, 0.228], ["C", 0.3333, 0.5, 0.228], ["C", 0.5, 0.8333, 0.228], ["C", 0.5, 0.3333, 0.228], ["C", 0.6667, 0.6667, 0.228], ["C", 0.8333, 0.0, 0.228], ["C", 0.6667, 0.1667, 0.228], ["C", 0.8333, 0.5, 0.228], ["C", 0.0, 0.8333, 0.228], ["C", 0.0, 0.3333, 0.228], ["H", 0.1667, 0.6667, 0.2508], ["H", 0.3333, 0.0, 0.2508], ["H", 0.1667, 0.1667, 0.2508], ["H", 0.3333, 0.5, 0.2508], ["H", 0.5, 0.8333, 0.2508], ["H", 0.5, 0.3333, 0.2508], ["H", 0.6667, 0.6667, 0.2508], ["H", 0.8333, 0.0, 0.2508], ["H", 0.6667, 0.1667, 0.2508], ["H", 0.8333, 0.5, 0.2508], ["H", 0.0, 0.8333, 0.2508], ["H", 0.0, 0.3333, 0.2508], ["O", 0.867, 0.1473, 0.9066], ["O", 0.6922, 0.2213, 0.8004], ["O", 0.7502, 0.8851, 0.7936], ["Mg", 0.944, 0.0128, 0.8085], ["Y", 0.7366, 0.5649, 0.7009], ["Y", 0.9546, 0.8327, 0.652], ["O", 0.6228, 0.9267, 0.6721], ["O", 0.4705, 0.0675, 0.6791], ["Mg", 0.3096, 0.4246, 0.8083], ["Mg", 0.1749, 0.0535, 0.8444], ["Y", 0.5396, 0.7222, 0.6468], ["O", 0.3301, 0.6631, 0.6798], ["O", 0.3276, 0.6628, 0.9653], ["O", 0.0654, 0.9203, 0.8113], ["O", 0.509, 0.5265, 0.6193], ["O", 0.5047, 0.0416, 0.7419], ["O", 0.3055, 0.232, 0.816], ["O", 0.3322, 0.671, 0.6202], ["O", 0.2809, 0.142, 0.7315], ["Y", 0.6873, 0.0288, 0.7657], ["Y", 0.1232, 0.3074, 0.8686], ["O", 0.4887, 0.9037, 0.7977], ["O", 0.664, 0.3216, 0.6206], ["Mg", 0.7823, 0.2848, 0.8899], ["Mg", 0.7713, 0.9137, 0.6943], ["Mg", 0.8211, 0.4949, 0.6374], ["O", 0.8399, 0.1657, 0.6188], ["O", 0.6626, 0.8337, 0.9653], ["O", 0.1716, 0.9187, 0.6729], ["O", 0.8417, 0.1803, 0.9664], ["O", 0.0433, 0.1081, 0.7737], ["Y", 0.3354, 0.3357, 0.931], ["Y", 0.0039, 0.8549, 0.9408], ["Y", 0.4631, 0.951, 0.8831], ["Mg", 0.3692, 0.8796, 0.7649], ["O", 0.1893, 0.3338, 0.62], ["O", 0.7302, 0.3747, 0.726], ["O", 0.5209, 0.4699, 0.8988], ["Y", 0.153, 0.6578, 0.6499], ["Y", 0.5668, 0.7674, 0.8207], ["Mg", 0.7654, 0.349, 0.765], ["Y", 0.5821, 0.6773, 0.7519], ["O", 0.9925, 0.0092, 0.9654], ["O", 0.1648, 0.8258, 0.62], ["O", 0.4951, 0.5096, 0.7211], ["O", 0.8359, 0.4665, 0.9103], ["O", 0.5223, 0.7931, 0.9077], ["Y", 0.6674, 0.1344, 0.6497], ["Y", 0.8092, 0.9459, 0.8763], ["O", 0.9297, 0.6072, 0.6713], ["O", 0.9169, 0.5301, 0.7855], ["Y", 0.2929, 0.4726, 0.7046], ["O", 0.6593, 0.8899, 0.7296], ["O", 0.889, 0.8182, 0.8998], ["O", 0.4025, 0.0681, 0.8514], ["O", 0.9394, 0.3447, 0.8606], ["Y", 0.8523, 0.3962, 0.8257], ["Y", 0.6914, 0.0129, 0.9386], ["O", 0.9915, 0.4941, 0.9659], ["Mg", 0.5096, 0.1622, 0.9468], ["O", 0.9971, 0.5006, 0.62], ["O", 0.9687, 0.0147, 0.6817], ["O", 0.3422, 0.4752, 0.8503], ["Y", 0.9433, 0.7451, 0.7785], ["Y", 0.0214, 0.3478, 0.9382], ["Mg", 0.5452, 0.064, 0.8238], ["O", 0.6844, 0.8518, 0.6168], ["O", 0.6588, 0.7182, 0.8597], ["O", 0.485, 0.5855, 0.7933], ["Y", 0.4088, 0.3352, 0.6448], ["Y", 0.1426, 0.5823, 0.7625], ["Y", 0.4476, 0.3096, 0.8559], ["O", 0.8708, 0.2478, 0.6758], ["O", 0.1654, 0.8415, 0.9644], ["O", 0.0026, 0.0083, 0.6199], ["Mg", 0.3243, 0.9937, 0.643], ["O", 0.172, 0.327, 0.9652], ["O", 0.7922, 0.688, 0.7446], ["O", 0.7259, 0.7303, 0.6752], ["O", 0.3305, 0.1482, 0.6191], ["O", 0.8339, 0.6631, 0.6185], ["O", 0.8524, 0.2343, 0.7521], ["O", 0.1656, 0.8187, 0.7662], ["O", 0.4876, 0.996, 0.6197], ["Mg", 0.1623, 0.073, 0.6957], ["O", 0.6963, 0.4081, 0.8543], ["O", 0.14, 0.425, 0.7914], ["O", 0.0974, 0.4234, 0.729], ["O", 0.6193, 0.9715, 0.8534], ["Mg", 0.886, 0.3256, 0.7128], ["O", 0.3454, 0.1768, 0.9624], ["Y", 0.4979, 0.2187, 0.7127], ["Mg", 0.0446, 0.2757, 0.7609], ["Mg", 0.4896, 0.683, 0.9456], ["O", 0.2539, 0.1947, 0.8817], ["O", 0.4868, 0.5051, 0.9628], ["Mg", 0.468, 0.6086, 0.8816], ["Y", 0.7501, 0.5861, 0.886], ["O", 0.9907, 0.0763, 0.8486], ["O", 0.8393, 0.6688, 0.9647], ["O", 0.5872, 0.1279, 0.9106], ["O", 0.6596, 0.329, 0.9661], ["O", 0.5751, 0.3769, 0.6762], ["O", 0.518, 0.0075, 0.9657], ["Mg", 0.8222, 0.4915, 0.9499], ["Y", 0.4633, 0.8802, 0.7043], ["O", 0.3597, 0.711, 0.7444], ["Y", 0.0129, 0.1898, 0.6495], ["Y", 0.2245, 0.0835, 0.7758], ["O", 0.2371, 0.2832, 0.6777], ["O", 0.206, 0.4144, 0.9094]]}, "structure_after_r2scan": {"lattice_angstrom": [[9.228, 5.328, 0.0], [-9.228, 5.328, 0.0], [0.0, 0.0, 46.943]], "sites_fractional": [["Si", 0.9999, 0.4975, 0.584], ["Si", 0.1644, 0.83, 0.584], ["Si", 0.0005, 0.0014, 0.5844], ["Si", 0.1722, 0.334, 0.5848], ["Si", 0.3333, 0.6671, 0.5844], ["Si", 0.3312, 0.1613, 0.5835], ["Si", 0.5031, 0.507, 0.5836], ["Si", 0.6716, 0.8376, 0.5824], ["Si", 0.4974, 0.9963, 0.5844], ["Si", 0.6648, 0.3285, 0.5847], ["Si", 0.8328, 0.6663, 0.5834], ["Si", 0.8347, 0.165, 0.5836], ["C", 0.1658, 0.665, 0.5708], ["C", 0.3318, 0.9965, 0.5704], ["C", 0.1678, 0.1662, 0.5707], ["C", 0.3346, 0.5016, 0.5707], ["C", 0.5, 0.8326, 0.5705], ["C", 0.4994, 0.3337, 0.5719], ["C", 0.6688, 0.6684, 0.5698], ["C", 0.837, 0.0023, 0.5695], ["C", 0.6656, 0.1639, 0.571], ["C", 0.832, 0.497, 0.571], ["C", 0.0002, 0.8337, 0.5709], ["C", 0.003, 0.333, 0.5712], ["Si", 0.1665, 0.6663, 0.5304], ["Si", 0.3327, 0.999, 0.5302], ["Si", 0.1665, 0.1665, 0.5304], ["Si", 0.3333, 0.5003, 0.5304], ["Si", 0.4997, 0.8331, 0.5304], ["Si", 0.4999, 0.3336, 0.5307], ["Si", 0.6669, 0.6668, 0.5299], ["Si", 0.8343, 0.0006, 0.5299], ["Si", 0.6664, 0.1659, 0.5305], ["Si", 0.8329, 0.499, 0.5305], ["Si", 0.0001, 0.8337, 0.5305], ["Si", 0.0008, 0.3333, 0.5306], ["C", 0.1667, 0.5, 0.5168], ["C", 0.3333, 0.8333, 0.5168], ["C", 0.1667, 1.0, 0.5168], ["C", 0.3333, 0.3333, 0.5168], ["C", 0.5, 0.6667, 0.5168], ["C", 0.5, 0.1667, 0.5168], ["C", 0.6667, 0.5, 0.5168], ["C", 0.8333, 0.8333, 0.5168], ["C", 0.6667, 1.0, 0.5168], ["C", 0.8333, 0.3333, 0.5168], ["C", 0.0, 0.6667, 0.5168], ["C", 0.0, 0.1667, 0.5168], ["Si", 0.1667, 0.5, 0.4765], ["Si", 0.3333, 0.8333, 0.4765], ["Si", 0.1667, 1.0, 0.4765], ["Si", 0.3333, 0.3333, 0.4765], ["Si", 0.5, 0.6667, 0.4765], ["Si", 0.5, 0.1667, 0.4765], ["Si", 0.6667, 0.5, 0.4765], ["Si", 0.8333, 0.8333, 0.4765], ["Si", 0.6667, 1.0, 0.4765], ["Si", 0.8333, 0.3333, 0.4765], ["Si", 0.0, 0.6667, 0.4765], ["Si", 0.0, 0.1667, 0.4765], ["C", 0.1667, 0.6667, 0.4631], ["C", 0.3333, 0.0, 0.4631], ["C", 0.1667, 0.1667, 0.4631], ["C", 0.3333, 0.5, 0.4631], ["C", 0.5, 0.8333, 0.4631], ["C", 0.5, 0.3333, 0.4631], ["C", 0.6667, 0.6667, 0.4631], ["C", 0.8333, 0.0, 0.4631], ["C", 0.6667, 0.1667, 0.4631], ["C", 0.8333, 0.5, 0.4631], ["C", 0.0, 0.8333, 0.4631], ["C", 0.0, 0.3333, 0.4631], ["Si", 0.1667, 0.6667, 0.4229], ["Si", 0.3333, 0.0, 0.4229], ["Si", 0.1667, 0.1667, 0.4229], ["Si", 0.3333, 0.5, 0.4229], ["Si", 0.5, 0.8333, 0.4229], ["Si", 0.5, 0.3333, 0.4229], ["Si", 0.6667, 0.6667, 0.4229], ["Si", 0.8333, 0.0, 0.4229], ["Si", 0.6667, 0.1667, 0.4229], ["Si", 0.8333, 0.5, 0.4229], ["Si", 0.0, 0.8333, 0.4229], ["Si", 0.0, 0.3333, 0.4229], ["C", 1.0, 0.5, 0.4096], ["C", 0.1667, 0.8333, 0.4096], ["C", 0.0, 0.0, 0.4096], ["C", 0.1667, 0.3333, 0.4096], ["C", 0.3333, 0.6667, 0.4096], ["C", 0.3333, 0.1667, 0.4096], ["C", 0.5, 0.5, 0.4096], ["C", 0.6667, 0.8333, 0.4096], ["C", 0.5, 1.0, 0.4096], ["C", 0.6667, 0.3333, 0.4096], ["C", 0.8333, 0.6667, 0.4096], ["C", 0.8333, 0.1667, 0.4096], ["Si", 1.0, 0.5, 0.3692], ["Si", 0.1667, 0.8333, 0.3692], ["Si", 0.0, 0.0, 0.3692], ["Si", 0.1667, 0.3333, 0.3692], ["Si", 0.3333, 0.6667, 0.3692], ["Si", 0.3333, 0.1667, 0.3692], ["Si", 0.5, 0.5, 0.3692], ["Si", 0.6667, 0.8333, 0.3692], ["Si", 0.5, 1.0, 0.3692], ["Si", 0.6667, 0.3333, 0.3692], ["Si", 0.8333, 0.6667, 0.3692], ["Si", 0.8333, 0.1667, 0.3692], ["C", 0.1667, 0.6667, 0.3558], ["C", 0.3333, 0.0, 0.3558], ["C", 0.1667, 0.1667, 0.3558], ["C", 0.3333, 0.5, 0.3558], ["C", 0.5, 0.8333, 0.3558], ["C", 0.5, 0.3333, 0.3558], ["C", 0.6667, 0.6667, 0.3558], ["C", 0.8333, 0.0, 0.3558], ["C", 0.6667, 0.1667, 0.3558], ["C", 0.8333, 0.5, 0.3558], ["C", 0.0, 0.8333, 0.3558], ["C", 0.0, 0.3333, 0.3558], ["H", 0.1667, 0.6667, 0.333], ["H", 0.3333, 0.0, 0.333], ["H", 0.1667, 0.1667, 0.333], ["H", 0.3333, 0.5, 0.333], ["H", 0.5, 0.8333, 0.333], ["H", 0.5, 0.3333, 0.333], ["H", 0.6667, 0.6667, 0.333], ["H", 0.8333, 0.0, 0.333], ["H", 0.6667, 0.1667, 0.333], ["H", 0.8333, 0.5, 0.333], ["H", 0.0, 0.8333, 0.333], ["H", 0.0, 0.3333, 0.333], ["Si", 0.0014, 0.5025, 0.0007], ["Si", 0.1676, 0.8348, 0.9982], ["Si", 0.998, 0.0041, 0.9997], ["Si", 0.1697, 0.3338, 0.0006], ["Si", 0.3291, 0.6655, 0.999], ["Si", 0.3336, 0.1667, 0.9984], ["Si", 0.4971, 0.5011, 0.9985], ["Si", 0.6662, 0.8336, 0.0005], ["Si", 0.502, 0.998, 0.0004], ["Si", 0.6637, 0.3319, 0.0009], ["Si", 0.8327, 0.6682, 0.0001], ["Si", 0.8354, 0.1716, 0.0014], ["C", 0.1658, 0.6692, 0.0131], ["C", 0.3348, 0.0011, 0.0121], ["C", 0.168, 0.1663, 0.0128], ["C", 0.3333, 0.5009, 0.0133], ["C", 0.4987, 0.8315, 0.0134], ["C", 0.4976, 0.3344, 0.0125], ["C", 0.6654, 0.6661, 0.0126], ["C", 0.832, 0.002, 0.0135], ["C", 0.6667, 0.1674, 0.0139], ["C", 0.8321, 0.5004, 0.0132], ["C", 0.9999, 0.8358, 0.0125], ["C", 0.0033, 0.3361, 0.0137], ["Si", 0.1667, 0.6674, 0.0533], ["Si", 0.3333, 0.0001, 0.053], ["Si", 0.1673, 0.1664, 0.0534], ["Si", 0.3335, 0.5002, 0.0534], ["Si", 0.4995, 0.8327, 0.0535], ["Si", 0.4989, 0.3335, 0.0532], ["Si", 0.666, 0.6661, 0.0534], ["Si", 0.8329, 0.0001, 0.0537], ["Si", 0.6665, 0.1665, 0.0539], ["Si", 0.8331, 0.5002, 0.0536], ["Si", 0.0001, 0.8337, 0.0532], ["Si", 0.001, 0.334, 0.0539], ["C", 0.1667, 0.5, 0.0669], ["C", 0.3333, 0.8333, 0.0669], ["C", 0.1667, 1.0, 0.0669], ["C", 0.3333, 0.3333, 0.0669], ["C", 0.5, 0.6667, 0.0669], ["C", 0.5, 0.1667, 0.0669], ["C", 0.6667, 0.5, 0.0669], ["C", 0.8333, 0.8333, 0.0669], ["C", 0.6667, 1.0, 0.0669], ["C", 0.8333, 0.3333, 0.0669], ["C", 0.0, 0.6667, 0.0669], ["C", 0.0, 0.1667, 0.0669], ["Si", 0.1667, 0.5, 0.1073], ["Si", 0.3333, 0.8333, 0.1073], ["Si", 0.1667, 1.0, 0.1073], ["Si", 0.3333, 0.3333, 0.1073], ["Si", 0.5, 0.6667, 0.1073], ["Si", 0.5, 0.1667, 0.1073], ["Si", 0.6667, 0.5, 0.1073], ["Si", 0.8333, 0.8333, 0.1073], ["Si", 0.6667, 1.0, 0.1073], ["Si", 0.8333, 0.3333, 0.1073], ["Si", 0.0, 0.6667, 0.1073], ["Si", 0.0, 0.1667, 0.1073], ["C", 0.1667, 0.6667, 0.1207], ["C", 0.3333, 0.0, 0.1207], ["C", 0.1667, 0.1667, 0.1207], ["C", 0.3333, 0.5, 0.1207], ["C", 0.5, 0.8333, 0.1207], ["C", 0.5, 0.3333, 0.1207], ["C", 0.6667, 0.6667, 0.1207], ["C", 0.8333, 0.0, 0.1207], ["C", 0.6667, 0.1667, 0.1207], ["C", 0.8333, 0.5, 0.1207], ["C", 0.0, 0.8333, 0.1207], ["C", 0.0, 0.3333, 0.1207], ["Si", 0.1667, 0.6667, 0.1609], ["Si", 0.3333, 0.0, 0.1609], ["Si", 0.1667, 0.1667, 0.1609], ["Si", 0.3333, 0.5, 0.1609], ["Si", 0.5, 0.8333, 0.1609], ["Si", 0.5, 0.3333, 0.1609], ["Si", 0.6667, 0.6667, 0.1609], ["Si", 0.8333, 0.0, 0.1609], ["Si", 0.6667, 0.1667, 0.1609], ["Si", 0.8333, 0.5, 0.1609], ["Si", 0.0, 0.8333, 0.1609], ["Si", 0.0, 0.3333, 0.1609], ["C", 1.0, 0.5, 0.1742], ["C", 0.1667, 0.8333, 0.1742], ["C", 0.0, 0.0, 0.1742], ["C", 0.1667, 0.3333, 0.1742], ["C", 0.3333, 0.6667, 0.1742], ["C", 0.3333, 0.1667, 0.1742], ["C", 0.5, 0.5, 0.1742], ["C", 0.6667, 0.8333, 0.1742], ["C", 0.5, 1.0, 0.1742], ["C", 0.6667, 0.3333, 0.1742], ["C", 0.8333, 0.6667, 0.1742], ["C", 0.8333, 0.1667, 0.1742], ["Si", 1.0, 0.5, 0.2145], ["Si", 0.1667, 0.8333, 0.2145], ["Si", 0.0, 0.0, 0.2145], ["Si", 0.1667, 0.3333, 0.2145], ["Si", 0.3333, 0.6667, 0.2145], ["Si", 0.3333, 0.1667, 0.2145], ["Si", 0.5, 0.5, 0.2145], ["Si", 0.6667, 0.8333, 0.2145], ["Si", 0.5, 1.0, 0.2145], ["Si", 0.6667, 0.3333, 0.2145], ["Si", 0.8333, 0.6667, 0.2145], ["Si", 0.8333, 0.1667, 0.2145], ["C", 0.1667, 0.6667, 0.228], ["C", 0.3333, 0.0, 0.228], ["C", 0.1667, 0.1667, 0.228], ["C", 0.3333, 0.5, 0.228], ["C", 0.5, 0.8333, 0.228], ["C", 0.5, 0.3333, 0.228], ["C", 0.6667, 0.6667, 0.228], ["C", 0.8333, 0.0, 0.228], ["C", 0.6667, 0.1667, 0.228], ["C", 0.8333, 0.5, 0.228], ["C", 0.0, 0.8333, 0.228], ["C", 0.0, 0.3333, 0.228], ["H", 0.1667, 0.6667, 0.2508], ["H", 0.3333, 0.0, 0.2508], ["H", 0.1667, 0.1667, 0.2508], ["H", 0.3333, 0.5, 0.2508], ["H", 0.5, 0.8333, 0.2508], ["H", 0.5, 0.3333, 0.2508], ["H", 0.6667, 0.6667, 0.2508], ["H", 0.8333, 0.0, 0.2508], ["H", 0.6667, 0.1667, 0.2508], ["H", 0.8333, 0.5, 0.2508], ["H", 0.0, 0.8333, 0.2508], ["H", 0.0, 0.3333, 0.2508], ["O", 0.8689, 0.1442, 0.9058], ["O", 0.6825, 0.2096, 0.8002], ["O", 0.7411, 0.8747, 0.7936], ["Mg", 0.9367, 0.0017, 0.8081], ["Y", 0.735, 0.5612, 0.7001], ["Y", 0.9529, 0.8316, 0.6513], ["O", 0.6213, 0.9261, 0.6718], ["O", 0.4696, 0.0664, 0.6791], ["Mg", 0.3065, 0.4143, 0.8081], ["Mg", 0.1645, 0.0441, 0.8439], ["Y", 0.5369, 0.7203, 0.646], ["O", 0.3294, 0.6603, 0.6792], ["O", 0.325, 0.6605, 0.965], ["O", 0.0563, 0.908, 0.811], ["O", 0.5076, 0.5251, 0.619], ["O", 0.4994, 0.0354, 0.742], ["O", 0.299, 0.2203, 0.8154], ["O", 0.3311, 0.6706, 0.6196], ["O", 0.2759, 0.1391, 0.7315], ["Y", 0.68, 0.0191, 0.766], ["Y", 0.1135, 0.2959, 0.869], ["O", 0.4781, 0.89, 0.7977], ["O", 0.6641, 0.3211, 0.6201], ["Mg", 0.7852, 0.2777, 0.8906], ["Mg", 0.7675, 0.9092, 0.6941], ["Mg", 0.8211, 0.4944, 0.6368], ["O", 0.8371, 0.1634, 0.6184], ["O", 0.6636, 0.8325, 0.9652], ["O", 0.1708, 0.9215, 0.6724], ["O", 0.8437, 0.183, 0.9662], ["O", 0.0343, 0.0931, 0.7727], ["Y", 0.3347, 0.3357, 0.9328], ["Y", 0.9973, 0.8515, 0.9412], ["Y", 0.4595, 0.9446, 0.8845], ["Mg", 0.3633, 0.8696, 0.7643], ["O", 0.187, 0.3318, 0.6197], ["O", 0.7268, 0.3683, 0.7256], ["O", 0.5127, 0.4562, 0.8984], ["Y", 0.1524, 0.6561, 0.6487], ["Y", 0.5585, 0.7545, 0.8209], ["Mg", 0.7595, 0.3382, 0.7646], ["Y", 0.58, 0.671, 0.7518], ["O", 0.9901, 0.0097, 0.9649], ["O", 0.1627, 0.8247, 0.6196], ["O", 0.4911, 0.5032, 0.7214], ["O", 0.8359, 0.4619, 0.9099], ["O", 0.5217, 0.7876, 0.9071], ["Y", 0.6655, 0.1348, 0.649], ["Y", 0.7996, 0.9346, 0.8764], ["O", 0.9277, 0.6073, 0.6707], ["O", 0.9112, 0.5197, 0.7853], ["Y", 0.2904, 0.4715, 0.7049], ["O", 0.6535, 0.8833, 0.7294], ["O", 0.8834, 0.8092, 0.8994], ["O", 0.397, 0.0581, 0.8519], ["O", 0.9331, 0.3381, 0.8595], ["Y", 0.8392, 0.3873, 0.8256], ["Y", 0.6961, 0.0136, 0.9394], ["O", 0.9923, 0.4958, 0.9656], ["Mg", 0.5102, 0.1601, 0.9469], ["O", 0.9966, 0.4997, 0.6194], ["O", 0.9645, 0.0128, 0.6813], ["O", 0.3335, 0.4652, 0.85], ["Y", 0.9382, 0.7351, 0.778], ["Y", 0.0251, 0.3521, 0.9389], ["Mg", 0.5359, 0.0506, 0.8241], ["O", 0.6835, 0.849, 0.6166], ["O", 0.6501, 0.7074, 0.8596], ["O", 0.4831, 0.5745, 0.7929], ["Y", 0.4033, 0.3348, 0.6443], ["Y", 0.1383, 0.5716, 0.7624], ["Y", 0.438, 0.2984, 0.8562], ["O", 0.8697, 0.249, 0.675], ["O", 0.1637, 0.8407, 0.9635], ["O", 0.0016, 0.007, 0.6195], ["Mg", 0.3224, 0.9931, 0.6424], ["O", 0.1728, 0.3277, 0.9653], ["O", 0.7896, 0.6817, 0.7441], ["O", 0.7224, 0.7263, 0.675], ["O", 0.3305, 0.1493, 0.6188], ["O", 0.8332, 0.6624, 0.6181], ["O", 0.8456, 0.2227, 0.7517], ["O", 0.1597, 0.8106, 0.7653], ["O", 0.4866, 0.9946, 0.6194], ["Mg", 0.1581, 0.0721, 0.6955], ["O", 0.6879, 0.4085, 0.853], ["O", 0.1403, 0.4138, 0.79], ["O", 0.091, 0.4153, 0.7286], ["O", 0.6107, 0.9612, 0.8537], ["Mg", 0.8808, 0.3167, 0.7126], ["O", 0.3451, 0.1749, 0.9622], ["Y", 0.4941, 0.2178, 0.7123], ["Mg", 0.0389, 0.2634, 0.7601], ["Mg", 0.4896, 0.6833, 0.9461], ["O", 0.241, 0.1806, 0.8806], ["O", 0.4874, 0.5051, 0.9628], ["Mg", 0.4584, 0.5957, 0.882], ["Y", 0.7419, 0.577, 0.8864], ["O", 0.9793, 0.0651, 0.848], ["O", 0.8351, 0.6654, 0.9645], ["O", 0.589, 0.1251, 0.9103], ["O", 0.6591, 0.3275, 0.9658], ["O", 0.5702, 0.3737, 0.6761], ["O", 0.5194, 0.0054, 0.9654], ["Mg", 0.8217, 0.4895, 0.9498], ["Y", 0.4611, 0.8786, 0.7035], ["O", 0.3531, 0.7008, 0.7437], ["Y", 0.0097, 0.1872, 0.6487], ["Y", 0.2179, 0.0723, 0.7754], ["O", 0.234, 0.2831, 0.6778], ["O", 0.2061, 0.4125, 0.9086]]}, "definitions": "The barrier for holes is the channel's valence edge less the insulator's, and that for electrons is the insulator's conduction edge less the channel's. By our own rule, the glass's valence edge passes over one filled level for every 20 anions, which in oxides usually puts it 0.2 to 0.7 eV under the highest, and with nitrogen can put it further. Its conduction edge passes over up to as many empty levels that are spread over fewer than ten atoms.", "run_times": ["r²SCAN and HSE06 on the channel's crystal (8 atoms): 8 s on 16 vCPUs (Intel Xeon).", "melt, quench and vibrations of the glass with PET-MAD, 6 runs (108 atoms): 1,832 to 1,926 s each on 4 vCPUs (AMD EPYC).", "r²SCAN relaxation of the glass in the DFT code, 6 runs (108 atoms): 109 to 269 s each on 16 vCPUs (AMD EPYC, Intel Xeon).", "levels of the glass in the DFT code, once with HSE06 and twice with dielectric-dependent PBE0, 6 runs (108 atoms): 342 to 834 s each on 16 vCPUs (AMD EPYC, Intel Xeon).", "melt and quench of the insulator on the channel with PET-MAD, 10 runs (279 atoms): 917 to 1,557 s each on 16 vCPUs (AMD EPYC, Intel Xeon).", "r²SCAN relaxation of the stack in the DFT code, 10 runs (375 atoms): 253 to 888 s each on 16 vCPUs (AMD EPYC, Intel Xeon)."]}